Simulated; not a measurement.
{"formula": "Bi2Cu2HfO4Se2", "space_group": "I4/mmm", "property": "relaxed structure and formation energy", "method": {"name": "r²SCAN", "program": "dft", "known_error": "On oxides and halides in our tests, it missed measured formation enthalpies by 0.07 eV per atom and volumes by 1% on average. Its competing phases and elements may have used any of our builds. Put on one zero, their energies agreed within 0.13 meV per atom in nine of ten, but about one magnetic run in fifty ended in another state."}, "notes": ["A learned potential took the relaxation's first steps, and DFT finished it. No distortion of lower symmetry was looked for, except any that an order of spins or orbitals brings, so the crystal may be unstable against one.", "The values with spin–orbit coupling rest on a further run, with no atom moved. All the others leave it out. In our tests on four compounds of Pb, formation energies lay 0.12 eV per atom below measured enthalpies on average without the coupling, and 0.03 below with it.", "The hull is built from a list of measured and predicted phases of these elements, in the same method. Most of those were relaxed by a learned potential and then loosely by DFT, which in a few left the potential's cell as it was.", "In our tests the cohesive energies of 22 transition metals missed by 0.4 eV per atom on average, and a compound carries its elements' errors in proportion.", "Without spin–orbit coupling, which lowers free atoms of Tl, Pb, Bi and Po, the cohesive energy is too high.", "Our list of phases has no other structure of this formula, so none was compared.", "r²SCAN binds monovalent Cu in oxides too weakly against divalent Cu and the metal, by about 0.1 eV for each Cu atom in our test against measurement. So it makes Cu₂O unstable against CuO and Cu, though the real one is stable.", "Its two gaps alone don't show whether spin–orbit coupling has inverted the bands.", "r²SCAN puts Cu's and Ag's filled d levels too high, so such a compound's gap is typically 0.8 to 1.5 eV too narrow, and can close.", "With spin–orbit coupling a gap in r²SCAN is usually too narrow, unless the bands are inverted, so it needn't be nearer the real one than the gap without."], "caution": "Some of these results are doubtful; see the notes after them.", "values": {"formation_energy_eV_per_atom": -1.499, "energy_above_hull_meV_per_atom": 64, "cohesive_energy_eV_per_atom": 4.69, "band_gap_eV": 0.68, "gap_is_direct": false, "least_direct_gap_eV": 0.98, "density_g_per_cm3": 9.32, "volume_Å3_per_atom": 15.32, "magnetic_order": "none", "formation_energy_with_spin_orbit_eV_per_atom": -1.419, "band_gap_with_spin_orbit_eV": 0.39, "least_direct_gap_with_spin_orbit_eV": 0.57, "dimensions_of_bonding": 3, "is_polar": false, "nearest_neighbours_Å": {"Hf–O": 2.25, "Bi–O": 2.3, "Cu–Se": 2.49}, "neighbours": {"Bi": "4 O at 2.30 Å and 4 Se at 3.19 Å", "Cu": "4 Se at 2.49 Å and 4 Cu at 2.66 Å [CuSe₄ tetrahedron, angles 98 to 116°]", "Hf": "8 O at 2.25 Å [HfO₈ cube]", "O": "2 Hf at 2.25 Å and 2 Bi at 2.30 Å", "Se": "4 Cu at 2.49 Å and 4 Bi at 3.19 Å"}, "shortest_distances_of_other_pairs_Å": {"Bi–Hf": 3.69, "Bi–Bi": 3.76, "Hf–Hf": 3.76, "Bi–Cu": 3.89}, "lowest_mixture_of_other_formulas": [{"formula": "BiCuOSe", "space_group": "P4/nmm", "share_of_atoms": 0.727, "formation_energy_eV_per_atom": -0.723, "structure_is_from": "the Materials Project"}, {"formula": "HfO2", "space_group": "P2_1/c", "share_of_atoms": 0.273, "formation_energy_eV_per_atom": -3.802, "structure_is_from": "the Materials Project"}], "energy_above_that_mixture_meV_per_atom": 64}, "structure": {"cell": {"a": 3.758, "c": 23.86}, "sites": [["Bi", "4e", 0, 0, 0.393], ["Cu", "4d", 0, 0.5, 0.25], ["Hf", "2a", 0, 0, 0], ["O", "8g", 0, 0.5, 0.0517], ["Se", "4e", 0, 0, 0.1813]], "relaxed_in": "r²SCAN", "before_relaxation": {"source": "a calculated one from the Alexandria database", "space_group": "I4/mmm", "cell": {"a": 3.779, "c": 24.043}, "sites": [["Bi", "4e", 0, 0, 0.3928], ["Cu", "4d", 0, 0.5, 0.25], ["Hf", "2a", 0, 0, 0], ["O", "8g", 0, 0.5, 0.0513], ["Se", "4e", 0, 0, 0.1808]]}}, "notes_on_the_results": {"notes": ["With a gap as narrow as this crystal's, r²SCAN can put the wrong valley lowest, as it does in Ge.", "Through its 4 O and 4 Se, Bi shares faces with 4 Bi, edges with 4 Cu and 4 Hf, and corners with 4 Bi and 8 Cu. Through its 4 Se, Cu shares edges with 4 Bi and 4 Cu, and corners with 8 Bi and 4 Cu (Cu–Se–Cu 98°). Through its 8 O, Hf shares edges with 8 Bi and 4 Hf.", "The formation energy is relative to rhombohedral Bi, fcc Cu, hcp Hf, O₂ molecules and trigonal Se.", "No moments survive from a start with parallel spins.", "The band gap is indirect, from a point near k = (0.17, 0.16, 1) to Γ. The least direct gap lies at Γ. Here k is in the reciprocal axes of the conventional cell."]}, "run_times": {"relaxation_and_ground_state": ["The learned potential PET-MAD, first guess at the structure, which DFT may not use (11 atoms): 15 s on 4 vCPUs (AMD EPYC).", "r²SCAN single point, 3 runs (11 atoms): from 13 s (100 k-points) to 28 s (392 k-points) on 4 vCPUs (Intel Xeon), summing to 61 s.", "r²SCAN relaxation (11 atoms, 128 k-points, 6 steps): 33 s on 4 vCPUs (Intel Xeon).", "r²SCAN relaxation (11 atoms, 256 k-points, 2 steps): 9 s on 16 vCPUs (Intel Xeon).", "r²SCAN single point with band energies, 3 runs (11 atoms, 128 k-points): from 17 s (bands at 15 k-points) to 33 s (bands at 92 k-points) on 4 vCPUs (Intel Xeon), summing to 70 s.", "r²SCAN+SOC single point with band energies, 2 runs (11 atoms, 100 k-points): 13 s (bands at 10 k-points) and 17 s (with a search for the band edges over many further k-points) on 16 vCPUs (Intel Xeon).", "Together these used 22 vCPU-minutes."]}}